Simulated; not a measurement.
{"formula": "La2Mg4RhAg", "space_group": "Amm2", "property": "Bader charges", "method": {"name": "r²SCAN, with Bader's analysis of the density", "program": "our DFT code", "known_error": "In our tests on over 100 crystals, our DFT code's and VASP's mean charges of an element differed by 0.01 e in the median, and by about 0.3 e at most, in perchlorates, where our DFT code's match a calculation with all the electrons."}, "notes": ["Sites are numbered by element in the order of the structure's list, and are given only where an element's atoms differ by 0.05 e or more.", "A Bader charge is not an oxidation state: in a salt it's usually smaller, and in an alloy it also counts how the atoms share the space.", "Our own script averages the atoms' charges, and gives any maximum of the density on a bond between two like atoms of a non-metal or metalloid to those atoms.", "Electrons between the atoms, as in an electride, count as an atom's unless the density has a maximum there."], "values": {"mean_charges_e": {"La": 1.13, "Mg": 0.94, "Rh": -3.36, "Ag": -2.64}, "charges_of_unlike_sites_e": {"La1": 1.1, "La2": 1.16, "Mg1": 1.09, "Mg2": 0.78}, "mean_basin_volumes_Å3": {"La": 27.4, "Mg": 13.3, "Rh": 44.6, "Ag": 41.6}}, "structure": {"cell": {"a": 8.195, "b": 4.533, "c": 10.453}, "sites": [["La", "2a", 0, 0, 0], ["La", "2b", 0.5, 0, 0.108], ["Mg", "4c", 0.1879, 0, 0.7046], ["Mg", "4c", 0.2937, 0, 0.3929], ["Rh", "2a", 0, 0, 0.248], ["Ag", "2b", 0.5, 0, 0.8212]], "relaxed_in": "r²SCAN", "starting_structure": "a calculated one from the Open Quantum Materials Database"}, "ground_state": {"method": "r²SCAN", "program": "our DFT code", "energy_above_hull_meV_per_atom": 0, "magnetic_order": "none"}, "run_times": {"this_property": ["Our DFT code, r²SCAN single point with Bader charges (8 atoms, 480 k-points): 43 s on 4 vCPUs (AMD EPYC)."]}}